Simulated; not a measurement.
{"formula": "HfW2O8", "space_group": "P2_13", "property": "point defect", "of": {"defect": "O vacancy", "site": ["O", "4a", 0.4834, 0.4834, 0.4834]}, "method": {"name": "DD-RSH-CAM supercell at one k-point, with the atoms held where r²SCAN left them after a search in PBEsol, and corrected for its size", "program": "VASP 6.6.1, with our DFT code for the band gap and the permittivities, and pydefect 0.10.1 for the correction", "known_error": "Seven anion vacancies' levels were 0.2 eV from measured ones on average."}, "notes": ["The remaining notes are on the crystal's structure and ground state.", "In a wide-gap oxide of Ti, V, Nb, Ta, Mo or W, the gap in r²SCAN is typically 0 to 15% below the measured edge of absorption, by our tests."], "caution": "Some of these results are doubtful; see the notes after them.", "values": {"host_band_gap_eV": 7.49, "stable_charges": [2, 1, 0], "transition_levels": [{"charges": "+2/+1", "above_valence_band_eV": 4.7, "below_conduction_band_eV": 2.79}, {"charges": "+1/0", "above_valence_band_eV": 6.01, "below_conduction_band_eV": 1.47}]}, "structure": {"cell": {"a": 9.171}, "sites": [["Hf", "4a", 0.2515, 0.2515, 0.2515], ["W", "4a", 0.5913, 0.5913, 0.5913], ["W", "4a", 0.8509, 0.8509, 0.8509], ["O", "4a", 0.4834, 0.4834, 0.4834], ["O", "4a", 0.7418, 0.7418, 0.7418], ["O", "12b", 0.038, 0.8069, 0.8178], ["O", "12b", 0.0446, 0.3028, 0.188]], "relaxed_in": "r²SCAN", "starting_structure": "a calculated one from the Materials Project"}, "ground_state": {"method": "r²SCAN", "program": "our DFT code", "energy_above_hull_meV_per_atom": 40, "magnetic_order": "none"}, "notes_on_the_results": {"notes": ["Charges from +2 to −2 were calculated, in a supercell of 88 atoms whose images lie 13.0 Å apart. There, at one mean-value k-point, away from Γ, VASP relaxed eleven defect structures with PBEsol, and then, with r²SCAN, the best at each charge that the defect held. A relaxation stops, often at its first step in the second functional, once it is predicted to gain under 4 meV more in the first or 8 meV in the second, and that gain is counted. One that runs out of steps may have up to 50 meV left. The size correction (after Kumagai and Oba) uses a static permittivity of 10.3. Of three sites it is on the one that is lowest at a charge of +2, by 0.12 and 2.96 eV in PBEsol. Its other charges were started only there, and on another site its levels may differ. Of the four sites that O has, only three were calculated.", "VASP then ran DD-RSH-CAM on four of the defect's structures and on the perfect cell, with the atoms held. Those are the states that were stable in r²SCAN or might become so, and the hybrid hasn't tested any other charge. The valence-band top is the perfect cell's highest level, moved by r²SCAN's step from its k-point to the true top, and the gap of 7.5 eV is DD-RSH-CAM's by our DFT code. These values leave out spin–orbit coupling, which narrows the ground state's gap by 0.07 eV. DD-RSH-CAM's share of exact exchange falls from 100% at short range to 30% at long range, which is the inverse of the crystal's electronic permittivity, and is half way between at 0.4 Å. Where a band edge is made of d levels whose shell isn't full, DD-RSH-CAM's gap can be far too wide: by 1 to 3 eV in the monoxides from MnO to NiO (Liu et al., 2020, J. Phys.: Condens. Matter 32, 015502). In our tests it is 0.7 eV too wide in TiO₂, whose shell is empty, and in LiCoO₂, whose cobalt has no moment, it is 6.5 eV where HSE06 gives 4.2.", "As the Fermi level rises through the gap, the defect's charge goes from +2 to +1, then 0. (+2/+1) lies 4.70 eV above the valence-band top and 2.79 eV below the conduction-band bottom. (+1/0) lies 6.01 eV above the valence-band top and 1.47 eV below the conduction-band bottom. No negative state was found to be stable in the gap.", "Counting from the valence-band top, the study from r²SCAN's energies, in HSE06's gap of 5.4 eV, has (+2/+1) at 3.24 eV; (+1/0) unsettled at 5.21 eV. That puts (+2/+1) 2.20 eV below HSE06's conduction-band bottom. That study's energy at a charge of +1 isn't plain r²SCAN's, whose self-interaction tends to spread a carrier. The trapped electron's energy is taken from its orbital, as calculated in the same structure without that carrier.", "At a charge of +2, its nearest W (at first 1.71 Å away) moves about 0.65 Å outwards. At a charge of +1, with one unpaired electron and 72% of the atoms' spin on one W, its nearest W (at first 1.71 Å away) moves about 0.6 Å outwards. At a charge of 0, its nearest W (at first 1.71 Å away) moves about 0.1 Å inwards.", "At a charge of 0, DD-RSH-CAM leaves a force of 1.7 eV/Å, net of any in the perfect cell, on an atom, so that state might gain up to some tenths of an eV by relaxing. With self-interaction taken out, the study in r²SCAN traps an electron 2.20 eV from the conduction-band bottom, at a charge of +1. Methods can differ by half an eV or more on such a carrier, even on one structure."]}, "run_times": {"this_property": ["Our DFT code, r²SCAN DFPT permittivity and Born charges with their ground state (44 atoms, 3×3×3 k-mesh, further k-points of its own for the field's response): 40 s on 16 vCPUs (AMD EPYC).", "Our DFT code, RPA@r²SCAN dielectric matrix at one q-point with its ground state (44 atoms, 1 k-point, 3,218 empty bands, 100 eV screening cutoff): 3.6 min on 16 vCPUs (Intel Xeon).", "Our DFT code, DD-RSH-CAM single point (44 atoms, 2×2×2 k-mesh): 5.4 min on 16 vCPUs (Intel Xeon).", "Our DFT code, DD-RSH-CAM's screened stand-in single point with band energies (44 atoms, 2×2×2 k-mesh, bands at 1 k-point): 3.1 min on 16 vCPUs (AMD EPYC).", "Our DFT code, HSE06 single point with band energies (44 atoms, 2×2×2 k-mesh, bands at 1 k-point): 3.5 min on 16 vCPUs (AMD EPYC).", "Our DFT code, r²SCAN single point with band energies (44 atoms, 32 k-points, bands at 4 k-points): 16 s on 16 vCPUs (AMD EPYC).", "Our DFT code, r²SCAN DFPT Γ-point phonons, permittivity and Born charges with their ground state (44 atoms, 3×3×3 k-mesh, further k-points of its own for the field's response): 4.9 min on 16 vCPUs (AMD EPYC).", "pydefect, finite-size charge corrections, 19 runs: 2 to 3 s each on 4 vCPUs, summing to 43 s.", "Its runs, timed or not, include those on the perfect crystal, and the semilocal search for the defect's structures."]}}